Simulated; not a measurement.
{"series": "A molecule breaks one of a surface atom's bonds (the etchant: HF; the surface: Si(100)-(2×1), with one H on each dimer atom; the site: 1; the bond: to *O (a back bond); the atom's end groups: F; the atom's bonds to the solid: 3; the O atoms in its back bonds: 1)", "what_changes": "the proton's relay", "about": "These values are gathered from the members' own records, and the series may have further members that aren't given here. A pair of members is compared in the methods that have both. The methods disagree on it if two put it in opposite orders, each by more than any stated margin, and it's otherwise too close to tell if one is within that margin. Signs are counted likewise. A percentage is null where the mean size is within the margin. Agreement between methods doesn't show that they're right.", "quantities": [{"quantity": "the barrier from the lowest earlier minimum on the surface to the saddle, in eV", "methods_and_checks": ["Plane-wave PAW DFT on slabs in VASP 6.6.1, with no zero-point terms. A learned potential proposed the structures, r²SCAN+rVV10 converged them, and any other method is a single point on those. Where 17 saddles from the same search were set against experiments, mostly for small molecules on silicon and metals, r²SCAN+rVV10's energy from the gas was off by 0.38 eV on average (70% of their mean size), and too low in 16. Against seven measured activation energies of eliminations from silanes, halodisilanes and germanes in the gas, r²SCAN+rVV10 with zero-point terms was off by 0.18 eV on average (8%), and missed our mark on the changes between like reactions (0.28 eV off, or about 100% of their mean size). On those molecules ωB97M-V (7%) and CCSD(T) (5%) met our marks. The highest step of one atom's removal didn't predict the measured activation energies of eight whole etches of Si and SiO₂, and missed our mark. Three of those, all by halogens or their atoms, had a stage for which no path to a stable product was found, and the other five were off by 0.8 eV on average (about 80%). These checks, and any counts of repeated searches, are from calculations in our DFT code, another code. The quickest 26 of 28 steps that were searched afresh in both codes had the same sort of outcome, though in one a search found only a part of the path. Their r²SCAN+rVV10 barriers and other energies differed by a mean 0.018 eV (under 2%), and by at most 0.05 eV but for two reaction energies (0.13 and 0.28 eV), whose searches probably found different products. The other 2 weren't compared. RPBE has no dispersion term, so can put a state that dispersion binds, as it does a large adsorbed molecule, far too high. The methods' agreement is therefore also counted without it. A value “on a cluster” is a hybrid's on the slab, corrected to the named method on a cluster that is cut from it, and so isn't independent of that hybrid's."], "members": [{"member": "H₂O", "note": "Its own record lists a doubt. The bond may stay as a dative one, so this is an addition across it.", "r²SCAN+rVV10": 0.66, "CCSD(T) on a cluster": 0.9, "HSE06-D3(BJ)": 0.78, "rev-vdW-DF2": 0.62, "RPBE": 0.87, "ωB97M-V on a cluster": 0.81}, {"member": "none", "note": "Its own record lists a doubt. The bond may stay as a dative one, so this is an addition across it.", "r²SCAN+rVV10": 1.11, "CCSD(T) on a cluster": 1.33, "HSE06-D3(BJ)": 1.22, "rev-vdW-DF2": 1.05, "RPBE": 1.14, "ωB97M-V on a cluster": 1.2}], "agreement": {"margin": 0.03, "all methods but CCSD(T) on a cluster and RPBE and ωB97M-V on a cluster": {"on_each_member's_sign": {"agree": 2, "disagree": 0}, "on_each_pair's_order": {"agree": 1, "disagree": 0}}, "all methods": {"on_each_member's_sign": {"agree": 2, "disagree": 0}, "on_each_pair's_order": {"agree": 1, "disagree": 0}}, "HSE06-D3(BJ) against r²SCAN+rVV10": {"on_each_member's_sign": {"agree": 2, "disagree": 0}, "on_each_pair's_order": {"agree": 1, "disagree": 0}, "mean_difference": 0.115, "mean_absolute_difference_as_percent_of_the_mean_size": 13.0, "mean_absolute_difference_in_changes_between_members_as_percent_of_their_mean_size": 2.2}, "rev-vdW-DF2 against r²SCAN+rVV10": {"on_each_member's_sign": {"agree": 2, "disagree": 0}, "on_each_pair's_order": {"agree": 1, "disagree": 0}, "mean_difference": -0.05, "mean_absolute_difference_as_percent_of_the_mean_size": 5.6, "mean_absolute_difference_in_changes_between_members_as_percent_of_their_mean_size": 4.4}, "CCSD(T) on a cluster against r²SCAN+rVV10": {"on_each_member's_sign": {"agree": 2, "disagree": 0}, "on_each_pair's_order": {"agree": 1, "disagree": 0}, "mean_difference": 0.23, "mean_absolute_difference_as_percent_of_the_mean_size": 26.0, "mean_absolute_difference_in_changes_between_members_as_percent_of_their_mean_size": 4.4}, "RPBE against r²SCAN+rVV10": {"on_each_member's_sign": {"agree": 2, "disagree": 0}, "on_each_pair's_order": {"agree": 1, "disagree": 0}, "mean_difference": 0.12, "mean_absolute_difference_as_percent_of_the_mean_size": 13.6, "mean_absolute_difference_in_changes_between_members_as_percent_of_their_mean_size": 40.0}, "ωB97M-V on a cluster against r²SCAN+rVV10": {"on_each_member's_sign": {"agree": 2, "disagree": 0}, "on_each_pair's_order": {"agree": 1, "disagree": 0}, "mean_difference": 0.12, "mean_absolute_difference_as_percent_of_the_mean_size": 13.6, "mean_absolute_difference_in_changes_between_members_as_percent_of_their_mean_size": 13.3}}}, {"quantity": "the largest rise on the whole way from the reactants to the products, any desorption included, in eV", "methods_and_checks": ["Plane-wave PAW DFT on slabs in VASP 6.6.1, with no zero-point terms. A learned potential proposed the structures, r²SCAN+rVV10 converged them, and any other method is a single point on those. Where 17 saddles from the same search were set against experiments, mostly for small molecules on silicon and metals, r²SCAN+rVV10's energy from the gas was off by 0.38 eV on average (70% of their mean size), and too low in 16. Against seven measured activation energies of eliminations from silanes, halodisilanes and germanes in the gas, r²SCAN+rVV10 with zero-point terms was off by 0.18 eV on average (8%), and missed our mark on the changes between like reactions (0.28 eV off, or about 100% of their mean size). On those molecules ωB97M-V (7%) and CCSD(T) (5%) met our marks. The highest step of one atom's removal didn't predict the measured activation energies of eight whole etches of Si and SiO₂, and missed our mark. Three of those, all by halogens or their atoms, had a stage for which no path to a stable product was found, and the other five were off by 0.8 eV on average (about 80%). These checks, and any counts of repeated searches, are from calculations in our DFT code, another code. The quickest 26 of 28 steps that were searched afresh in both codes had the same sort of outcome, though in one a search found only a part of the path. Their r²SCAN+rVV10 barriers and other energies differed by a mean 0.018 eV (under 2%), and by at most 0.05 eV but for two reaction energies (0.13 and 0.28 eV), whose searches probably found different products. The other 2 weren't compared. RPBE has no dispersion term, so can put a state that dispersion binds, as it does a large adsorbed molecule, far too high. The methods' agreement is therefore also counted without it. A value “on a cluster” is a hybrid's on the slab, corrected to the named method on a cluster that is cut from it, and so isn't independent of that hybrid's."], "members": [{"member": "H₂O", "note": "Its own record lists a doubt. The bond may stay as a dative one, so this is an addition across it. It includes the relay's own desorption. In r²SCAN+rVV10 its surface after the step lies 0.25 eV above the lowest product found, so a better way to the gas may need up to that much less.", "r²SCAN+rVV10": 1.31, "CCSD(T) on a cluster": 1.36, "HSE06-D3(BJ)": 1.33, "rev-vdW-DF2": 1.2, "RPBE": 1.01, "ωB97M-V on a cluster": 1.3}, {"member": "none", "note": "Its own record lists a doubt. The bond may stay as a dative one, so this is an addition across it.", "r²SCAN+rVV10": 1.11, "CCSD(T) on a cluster": 1.33, "HSE06-D3(BJ)": 1.22, "rev-vdW-DF2": 1.05, "RPBE": 1.14, "ωB97M-V on a cluster": 1.2}], "agreement": {"margin": 0.03, "all methods but CCSD(T) on a cluster and RPBE and ωB97M-V on a cluster": {"on_each_member's_sign": {"agree": 2, "disagree": 0}, "on_each_pair's_order": {"agree": 1, "disagree": 0}}, "all methods": {"on_each_member's_sign": {"agree": 2, "disagree": 0}, "on_each_pair's_order": {"agree": 0, "disagree": 1}}, "HSE06-D3(BJ) against r²SCAN+rVV10": {"on_each_member's_sign": {"agree": 2, "disagree": 0}, "on_each_pair's_order": {"agree": 1, "disagree": 0}, "mean_difference": 0.065, "mean_absolute_difference_as_percent_of_the_mean_size": 5.4, "mean_absolute_difference_in_changes_between_members_as_percent_of_their_mean_size": 45.0}, "rev-vdW-DF2 against r²SCAN+rVV10": {"on_each_member's_sign": {"agree": 2, "disagree": 0}, "on_each_pair's_order": {"agree": 1, "disagree": 0}, "mean_difference": -0.085, "mean_absolute_difference_as_percent_of_the_mean_size": 7.0, "mean_absolute_difference_in_changes_between_members_as_percent_of_their_mean_size": 25.0}, "CCSD(T) on a cluster against r²SCAN+rVV10": {"on_each_member's_sign": {"agree": 2, "disagree": 0}, "on_each_pair's_order": {"agree": 0, "disagree": 0, "too_close_to_tell": 1}, "mean_difference": 0.135, "mean_absolute_difference_as_percent_of_the_mean_size": 11.2, "mean_absolute_difference_in_changes_between_members_as_percent_of_their_mean_size": 85.0}, "RPBE against r²SCAN+rVV10": {"on_each_member's_sign": {"agree": 2, "disagree": 0}, "on_each_pair's_order": {"agree": 0, "disagree": 1}, "mean_difference": -0.135, "mean_absolute_difference_as_percent_of_the_mean_size": 13.6, "mean_absolute_difference_in_changes_between_members_as_percent_of_their_mean_size": 165.0}, "ωB97M-V on a cluster against r²SCAN+rVV10": {"on_each_member's_sign": {"agree": 2, "disagree": 0}, "on_each_pair's_order": {"agree": 1, "disagree": 0}, "mean_difference": 0.04, "mean_absolute_difference_as_percent_of_the_mean_size": 4.1, "mean_absolute_difference_in_changes_between_members_as_percent_of_their_mean_size": 50.0}}}, {"quantity": "the saddle's energy from the gas, in eV", "methods_and_checks": ["Plane-wave PAW DFT on slabs in VASP 6.6.1, with no zero-point terms. A learned potential proposed the structures, r²SCAN+rVV10 converged them, and any other method is a single point on those. Where 17 saddles from the same search were set against experiments, mostly for small molecules on silicon and metals, r²SCAN+rVV10's energy from the gas was off by 0.38 eV on average (70% of their mean size), and too low in 16. Against seven measured activation energies of eliminations from silanes, halodisilanes and germanes in the gas, r²SCAN+rVV10 with zero-point terms was off by 0.18 eV on average (8%), and missed our mark on the changes between like reactions (0.28 eV off, or about 100% of their mean size). On those molecules ωB97M-V (7%) and CCSD(T) (5%) met our marks. The highest step of one atom's removal didn't predict the measured activation energies of eight whole etches of Si and SiO₂, and missed our mark. Three of those, all by halogens or their atoms, had a stage for which no path to a stable product was found, and the other five were off by 0.8 eV on average (about 80%). These checks, and any counts of repeated searches, are from calculations in our DFT code, another code. The quickest 26 of 28 steps that were searched afresh in both codes had the same sort of outcome, though in one a search found only a part of the path. Their r²SCAN+rVV10 barriers and other energies differed by a mean 0.018 eV (under 2%), and by at most 0.05 eV but for two reaction energies (0.13 and 0.28 eV), whose searches probably found different products. The other 2 weren't compared. RPBE has no dispersion term, so can put a state that dispersion binds, as it does a large adsorbed molecule, far too high. The methods' agreement is therefore also counted without it. A value “on a cluster” is a hybrid's on the slab, corrected to the named method on a cluster that is cut from it, and so isn't independent of that hybrid's."], "members": [{"member": "H₂O", "note": "Its own record lists a doubt. The bond may stay as a dative one, so this is an addition across it.", "r²SCAN+rVV10": -0.3, "CCSD(T) on a cluster": 0.14, "HSE06-D3(BJ)": -0.04, "rev-vdW-DF2": -0.24, "RPBE": 0.59, "ωB97M-V on a cluster": -0.03}, {"member": "none", "note": "Its own record lists a doubt. The bond may stay as a dative one, so this is an addition across it.", "r²SCAN+rVV10": 0.7, "CCSD(T) on a cluster": 0.99, "HSE06-D3(BJ)": 0.85, "rev-vdW-DF2": 0.66, "RPBE": 1.06, "ωB97M-V on a cluster": 0.85}], "agreement": {"margin": 0.03, "all methods but CCSD(T) on a cluster and RPBE and ωB97M-V on a cluster": {"on_each_member's_sign": {"agree": 2, "disagree": 0}, "on_each_pair's_order": {"agree": 1, "disagree": 0}}, "all methods": {"on_each_member's_sign": {"agree": 1, "disagree": 1}, "on_each_pair's_order": {"agree": 1, "disagree": 0}}, "HSE06-D3(BJ) against r²SCAN+rVV10": {"on_each_member's_sign": {"agree": 2, "disagree": 0}, "on_each_pair's_order": {"agree": 1, "disagree": 0}, "mean_difference": 0.205, "mean_absolute_difference_as_percent_of_the_mean_size": 41.0, "mean_absolute_difference_in_changes_between_members_as_percent_of_their_mean_size": 11.0}, "rev-vdW-DF2 against r²SCAN+rVV10": {"on_each_member's_sign": {"agree": 2, "disagree": 0}, "on_each_pair's_order": {"agree": 1, "disagree": 0}, "mean_difference": 0.01, "mean_absolute_difference_as_percent_of_the_mean_size": 10.0, "mean_absolute_difference_in_changes_between_members_as_percent_of_their_mean_size": 10.0}, "CCSD(T) on a cluster against r²SCAN+rVV10": {"on_each_member's_sign": {"agree": 1, "disagree": 1}, "on_each_pair's_order": {"agree": 1, "disagree": 0}, "mean_difference": 0.365, "mean_absolute_difference_as_percent_of_the_mean_size": 73.0, "mean_absolute_difference_in_changes_between_members_as_percent_of_their_mean_size": 15.0}, "RPBE against r²SCAN+rVV10": {"on_each_member's_sign": {"agree": 1, "disagree": 1}, "on_each_pair's_order": {"agree": 1, "disagree": 0}, "mean_difference": 0.625, "mean_absolute_difference_as_percent_of_the_mean_size": 125.0, "mean_absolute_difference_in_changes_between_members_as_percent_of_their_mean_size": 53.0}, "ωB97M-V on a cluster against r²SCAN+rVV10": {"on_each_member's_sign": {"agree": 1, "disagree": 0, "too_close_to_tell": 1}, "on_each_pair's_order": {"agree": 1, "disagree": 0}, "mean_difference": 0.21, "mean_absolute_difference_as_percent_of_the_mean_size": 42.0, "mean_absolute_difference_in_changes_between_members_as_percent_of_their_mean_size": 12.0}}}, {"quantity": "the adsorption energy, in eV", "methods_and_checks": ["Plane-wave PAW DFT on slabs in VASP 6.6.1, with no zero-point terms. A learned potential proposed the structures, r²SCAN+rVV10 converged them, and any other method is a single point on those. Where 17 saddles from the same search were set against experiments, mostly for small molecules on silicon and metals, r²SCAN+rVV10's energy from the gas was off by 0.38 eV on average (70% of their mean size), and too low in 16. Against seven measured activation energies of eliminations from silanes, halodisilanes and germanes in the gas, r²SCAN+rVV10 with zero-point terms was off by 0.18 eV on average (8%), and missed our mark on the changes between like reactions (0.28 eV off, or about 100% of their mean size). On those molecules ωB97M-V (7%) and CCSD(T) (5%) met our marks. The highest step of one atom's removal didn't predict the measured activation energies of eight whole etches of Si and SiO₂, and missed our mark. Three of those, all by halogens or their atoms, had a stage for which no path to a stable product was found, and the other five were off by 0.8 eV on average (about 80%). These checks, and any counts of repeated searches, are from calculations in our DFT code, another code. The quickest 26 of 28 steps that were searched afresh in both codes had the same sort of outcome, though in one a search found only a part of the path. Their r²SCAN+rVV10 barriers and other energies differed by a mean 0.018 eV (under 2%), and by at most 0.05 eV but for two reaction energies (0.13 and 0.28 eV), whose searches probably found different products. The other 2 weren't compared. RPBE has no dispersion term, so can put a state that dispersion binds, as it does a large adsorbed molecule, far too high. The methods' agreement is therefore also counted without it. A value “on a cluster” is a hybrid's on the slab, corrected to the named method on a cluster that is cut from it, and so isn't independent of that hybrid's."], "members": [{"member": "H₂O", "note": "Its own record lists a doubt. The bond may stay as a dative one, so this is an addition across it.", "r²SCAN+rVV10": -0.97, "CCSD(T) on a cluster": -0.76, "HSE06-D3(BJ)": -0.82, "rev-vdW-DF2": -0.86, "RPBE": -0.28, "ωB97M-V on a cluster": -0.83}, {"member": "none", "note": "Its own record lists a doubt. The bond may stay as a dative one, so this is an addition across it.", "r²SCAN+rVV10": -0.41, "CCSD(T) on a cluster": -0.33, "HSE06-D3(BJ)": -0.36, "rev-vdW-DF2": -0.39, "RPBE": -0.08, "ωB97M-V on a cluster": -0.35}], "agreement": {"margin": 0.03, "all methods but CCSD(T) on a cluster and RPBE and ωB97M-V on a cluster": {"on_each_member's_sign": {"agree": 2, "disagree": 0}, "on_each_pair's_order": {"agree": 1, "disagree": 0}}, "all methods": {"on_each_member's_sign": {"agree": 2, "disagree": 0}, "on_each_pair's_order": {"agree": 1, "disagree": 0}}, "HSE06-D3(BJ) against r²SCAN+rVV10": {"on_each_member's_sign": {"agree": 2, "disagree": 0}, "on_each_pair's_order": {"agree": 1, "disagree": 0}, "mean_difference": 0.1, "mean_absolute_difference_as_percent_of_the_mean_size": 14.5, "mean_absolute_difference_in_changes_between_members_as_percent_of_their_mean_size": 17.9}, "rev-vdW-DF2 against r²SCAN+rVV10": {"on_each_member's_sign": {"agree": 2, "disagree": 0}, "on_each_pair's_order": {"agree": 1, "disagree": 0}, "mean_difference": 0.065, "mean_absolute_difference_as_percent_of_the_mean_size": 9.4, "mean_absolute_difference_in_changes_between_members_as_percent_of_their_mean_size": 16.1}, "CCSD(T) on a cluster against r²SCAN+rVV10": {"on_each_member's_sign": {"agree": 2, "disagree": 0}, "on_each_pair's_order": {"agree": 1, "disagree": 0}, "mean_difference": 0.145, "mean_absolute_difference_as_percent_of_the_mean_size": 21.0, "mean_absolute_difference_in_changes_between_members_as_percent_of_their_mean_size": 23.2}, "RPBE against r²SCAN+rVV10": {"on_each_member's_sign": {"agree": 2, "disagree": 0}, "on_each_pair's_order": {"agree": 1, "disagree": 0}, "mean_difference": 0.51, "mean_absolute_difference_as_percent_of_the_mean_size": 73.9, "mean_absolute_difference_in_changes_between_members_as_percent_of_their_mean_size": 64.3}, "ωB97M-V on a cluster against r²SCAN+rVV10": {"on_each_member's_sign": {"agree": 2, "disagree": 0}, "on_each_pair's_order": {"agree": 1, "disagree": 0}, "mean_difference": 0.1, "mean_absolute_difference_as_percent_of_the_mean_size": 14.5, "mean_absolute_difference_in_changes_between_members_as_percent_of_their_mean_size": 14.3}}}, {"quantity": "the reaction energy, in eV", "methods_and_checks": ["Plane-wave PAW DFT on slabs in VASP 6.6.1, with no zero-point terms. A learned potential proposed the structures, r²SCAN+rVV10 converged them, and any other method is a single point on those. Where 17 saddles from the same search were set against experiments, mostly for small molecules on silicon and metals, r²SCAN+rVV10's energy from the gas was off by 0.38 eV on average (70% of their mean size), and too low in 16. Against seven measured activation energies of eliminations from silanes, halodisilanes and germanes in the gas, r²SCAN+rVV10 with zero-point terms was off by 0.18 eV on average (8%), and missed our mark on the changes between like reactions (0.28 eV off, or about 100% of their mean size). On those molecules ωB97M-V (7%) and CCSD(T) (5%) met our marks. The highest step of one atom's removal didn't predict the measured activation energies of eight whole etches of Si and SiO₂, and missed our mark. Three of those, all by halogens or their atoms, had a stage for which no path to a stable product was found, and the other five were off by 0.8 eV on average (about 80%). These checks, and any counts of repeated searches, are from calculations in our DFT code, another code. The quickest 26 of 28 steps that were searched afresh in both codes had the same sort of outcome, though in one a search found only a part of the path. Their r²SCAN+rVV10 barriers and other energies differed by a mean 0.018 eV (under 2%), and by at most 0.05 eV but for two reaction energies (0.13 and 0.28 eV), whose searches probably found different products. The other 2 weren't compared. RPBE has no dispersion term, so can put a state that dispersion binds, as it does a large adsorbed molecule, far too high. The methods' agreement is therefore also counted without it. A value “on a cluster” is a hybrid's on the slab, corrected to the named method on a cluster that is cut from it, and so isn't independent of that hybrid's. A relay comes back unchanged, so it can't change this energy. Any differences here only show which forms of the surface and the product each case's search found."], "members": [{"member": "H₂O", "note": "Its own record lists a doubt. The bond may stay as a dative one, so this is an addition across it. It's to the lowest product found. The path's own is +0.35 eV in r²SCAN+rVV10.", "r²SCAN+rVV10": 0.1, "HSE06-D3(BJ)": 0.23, "rev-vdW-DF2": 0.13, "RPBE": 0.55}, {"member": "none", "note": "Its own record lists a doubt. The bond may stay as a dative one, so this is an addition across it. It's to the lowest product found. The path's own is +0.35 eV in r²SCAN+rVV10.", "r²SCAN+rVV10": 0.1, "HSE06-D3(BJ)": 0.23, "rev-vdW-DF2": 0.13, "RPBE": 0.54}], "agreement": {"margin": 0.03, "all methods but RPBE": {"on_each_member's_sign": {"agree": 2, "disagree": 0}, "on_each_pair's_order": {"agree": 0, "disagree": 0, "too_close_to_tell": 1}}, "all methods": {"on_each_member's_sign": {"agree": 2, "disagree": 0}, "on_each_pair's_order": {"agree": 0, "disagree": 0, "too_close_to_tell": 1}}, "HSE06-D3(BJ) against r²SCAN+rVV10": {"on_each_member's_sign": {"agree": 2, "disagree": 0}, "on_each_pair's_order": {"agree": 0, "disagree": 0, "too_close_to_tell": 1}, "mean_difference": 0.13, "mean_absolute_difference_as_percent_of_the_mean_size": 130.0, "mean_absolute_difference_in_changes_between_members_as_percent_of_their_mean_size": null}, "rev-vdW-DF2 against r²SCAN+rVV10": {"on_each_member's_sign": {"agree": 2, "disagree": 0}, "on_each_pair's_order": {"agree": 0, "disagree": 0, "too_close_to_tell": 1}, "mean_difference": 0.03, "mean_absolute_difference_as_percent_of_the_mean_size": 30.0, "mean_absolute_difference_in_changes_between_members_as_percent_of_their_mean_size": null}, "RPBE against r²SCAN+rVV10": {"on_each_member's_sign": {"agree": 2, "disagree": 0}, "on_each_pair's_order": {"agree": 0, "disagree": 0, "too_close_to_tell": 1}, "mean_difference": 0.445, "mean_absolute_difference_as_percent_of_the_mean_size": 445.0, "mean_absolute_difference_in_changes_between_members_as_percent_of_their_mean_size": null}}}]}